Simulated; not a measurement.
{"formula": "La4Rh4O11", "space_group": "Pm", "property": "band gap", "method": {"name": "HSE06, without phonons or spin–orbit coupling, but for the values that name the coupling", "program": "dft", "known_error": "In our tests on 13 compounds of Ru, Rh or Os without moments, to which it gave under 2.3 eV, HSE06's gap was always wider than the measured one, by 0.35 eV on average."}, "notes": ["The change that spin–orbit coupling makes to the gap is from HSE06 made self-consistent with it.", "Coordinates of k are in the reciprocal axes of the conventional cell."], "structure": {"cell": {"a": 5.487, "b": 7.77, "c": 5.782, "beta": 90.21}, "sites": [["La", "1a", 0, 0, 0], ["La", "1a", 0.4714, 0, 0.5058], ["La", "1b", 0.4886, 0.5, 0.6335], ["La", "1b", 0.9536, 0.5, 0.1336], ["Rh", "2c", 0.4788, 0.2528, 0.0682], ["Rh", "2c", 0.9835, 0.27, 0.5689], ["O", "1a", 0.5805, 0, 0.0922], ["O", "1a", 0.9009, 0, 0.5873], ["O", "1b", 0.3724, 0.5, 0.045], ["O", "2c", 0.1744, 0.2097, 0.2678], ["O", "2c", 0.2871, 0.2079, 0.7674], ["O", "2c", 0.6696, 0.3021, 0.3718], ["O", "2c", 0.7833, 0.3051, 0.8653]], "relaxed_in": "r²SCAN", "starting_structure": "a calculated one from the Open Quantum Materials Database"}, "values": {"band_gap_eV": 0.48, "gap_type": "indirect", "valence_top_at": "zone-boundary point k = (0.5, 0.5, 0)", "conduction_bottom_at": "zone-boundary point k = (0.5, 0.5, −0.5)", "least_direct_gap_eV": 0.52, "least_direct_gap_at": "zone-boundary point k = (0.5, 0.5, −0.5)", "band_gap_with_spin_orbit_eV": 0.48, "conduction_bottom_with_spin_orbit_at": "near k = (0.49, 0.49, 0.5)", "least_direct_gap_with_spin_orbit_eV": 0.52}, "ground_state": {"method": "r²SCAN", "program": "dft", "energy_above_hull_meV_per_atom": 94, "band_gap_eV": 0.24, "magnetic_order": "none"}, "run_times": {"this_property": ["HSE06 single point with band energies, 4 runs (19 atoms): from 28 s (24 k-points, bands at 7 k-points) to 91 s (64 k-points, bands at 5 k-points) on 16 vCPUs (AMD EPYC), summing to 3.5 min.", "HSE06 single point, 2 runs (19 atoms): 21 s (24 k-points) and 43 s (64 k-points) on 16 vCPUs (AMD EPYC).", "r²SCAN+SOC single point with band energies (19 atoms, 60 k-points, with a search for the band edges over many further k-points): 41 s on 16 vCPUs (AMD EPYC).", "HSE06+SOC single point with band energies, 12 runs (19 atoms, 24 k-points): from 2.6 min (bands at 8 k-points) to 5.8 min (bands at 17 k-points) on 32 vCPUs (AMD EPYC), summing to 53 min.", "Together these used 30 vCPU-hours."]}}